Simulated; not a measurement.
{"formula": "Zn3P2", "space_group": "P4_2/nmc", "property": "sound speeds, the Debye temperature, and rough estimates of the thermal conductivity", "method": {"name": "Christoffel's equation for sound, starting from the crystal as relaxed in revPBE", "program": "dft", "run_in": "revPBE", "by_quantity": ["Debye temperature, longitudinal speed of sound, transverse speed of sound: revPBE, from the elastic constants"], "in_general": "The elastic constants, from strained cells in the ground state's own method, give the speeds and the Debye temperature. Cahill's model gives the conductivity of a glass, and Slack's formula a rough one for the crystal, with no scattering calculated and the anharmonicity guessed from Poisson's ratio. In our test on 51 measured crystals, with r²SCAN's elastic constants, Slack's was typically off by a factor of 2.6, either way. The ground state's own program gives the stresses. Our own scripts fit the elastic constants to them, and apply the published formulas."}, "values": {"longitudinal_sound_speed_of_a_polycrystal_in_km/s": 4.83, "shear_sound_speed_of_a_polycrystal_in_km/s": 2.74, "Debye_mean_of_the_sound_speeds_in_km/s": 3.04, "highest_sound_speed_in_any_direction_in_km/s": 5.08, "lowest_sound_speed_in_any_direction_in_km/s": 2.43, "acoustic_impedance_of_a_polycrystal_in_MRayl": 21.4, "Debye_temperature_from_the_elastic_constants_in_K": 337, "least_lattice_thermal_conductivity_at_300_K_by_Cahill's_model_in_W/(m_K)": 0.73, "lattice_thermal_conductivity_at_300_K_by_Slack's_formula_in_W/(m_K)": 2.0}, "structure": {"origin_choice": 2, "cell": {"a": 8.183, "c": 11.551}, "sites": [["Zn", "8g", 0.25, 0.0354, 0.1366], ["Zn", "8g", 0.25, 0.5028, 0.4002], ["Zn", "8g", 0.25, 0.5358, 0.8551], ["P", "4c", 0.75, 0.25, 0.0039], ["P", "4d", 0.25, 0.25, 0.4967], ["P", "8f", 0.0046, 0.9954, 0.25]], "relaxed_in": "revPBE", "starting_structure": "a measured one from the Crystallography Open Database"}, "notes_on_the_results": {"notes": ["Sound, from the elastic constants by the DFT code's revPBE: in a polycrystal 4.83 km/s lengthwise and 2.74 in shear, from a bulk modulus of 59.1 GPa, a shear modulus of 33.3 GPa and a density of 4.43 g/cm³. Its acoustic impedance is 21.4 MRayl.", "The three waves' speeds in km/s are 5.08, 2.86 and 2.43 along a; 4.54, 2.86 and 2.86 along c. Over all directions they range from 2.43 to 5.08.", "Debye temperature: 337 K, from a mean speed of 3.04 km/s, which is over the single crystal's directions and weights the slowest waves most.", "Cahill's model gives 0.73 W/(m K) at 300 K for the conductivity that its lattice would have as a glass, which is roughly the least that it could have.", "Slack's formula gives 2 W/(m K) at 300 K, for 40 atoms in the primitive cell and a Grüneisen parameter of 1.56, which is only guessed from Poisson's ratio, 0.26. No scattering of phonons was calculated."]}, "run_times": {"this_calculation": ["revPBE relaxation in a fixed cell for the elastic constants, 5 runs (40 atoms, 486 k-points): from 3.5 min (5 steps) to 30 min (7 steps) on 16 vCPUs, summing to 56 min.", "revPBE single point for the elastic constants (40 atoms, 486 k-points): 56 s on 16 vCPUs (Intel Xeon).", "Together these used 15 vCPU-hours."]}}